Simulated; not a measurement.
{"formula": "Ta8Mn", "space_group": "I4/mmm", "property": "plasma frequency and Fermi velocity", "method": {"name": "r²SCAN", "program": "The DFT code and BoltzTraP2 26.3.1", "known_error": "In our tests on 28 metals, its plasma frequencies missed the measured ones by 13% in the median and were mostly too high, most of all in the magnets Fe and FeSn, at 1.7 and 2.6 times the measured."}, "notes": ["BoltzTraP2 interpolated the bands from 835 irreducible k-points. The sums over the Fermi surface are at 300 K, without spin–orbit coupling. The plasma frequency is Drude's, unscreened. All electrons are taken to have one mean free path λ, which isn't calculated. Correlations that make electrons heavier are left out.", "These are the figures of the magnetic order that is given, and can change much with that order.", "The remaining notes are on the crystal's structure and ground state.", "r²SCAN can give a metal moments that are too large, or that the real one lacks, and can choose the wrong order."], "structure": {"cell": {"a": 9.731, "c": 3.324}, "sites": [["Ta", "8h", 0.3359, 0.3359, 0], ["Ta", "8i", 0.3311, 0, 0], ["Mn", "2a", 0, 0, 0]], "relaxed_in": "r²SCAN", "starting_structure": "a calculated one from the Alexandria database"}, "values": {"plasma_frequency_eV": 5.46, "rms_fermi_velocity_1e5_m_per_s": 4.28, "resistivity_times_mean_free_path_1e-16_ohm_m2": 7.63, "lowest_plasma_frequency_eV": 4.74, "highest_plasma_frequency_eV": 6.66, "resistivity_times_mean_free_path_along_best_axis_1e-16_ohm_m2": 4.99, "resistivity_times_mean_free_path_along_worst_axis_1e-16_ohm_m2": 10.4, "spin_polarisation_of_current_percent": -22}, "ground_state": {"method": "r²SCAN", "program": "dft", "energy_above_hull_meV_per_atom": 62, "magnetic_order": "ferromagnetic"}, "notes_on_the_results": {"notes": ["The plasma frequency is 4.74 eV in the ab plane and 6.66 along c, with a root mean square of 5.46.", "The resistivity times λ is 10.4 × 10⁻¹⁶ Ω m² in the ab plane and 4.99 along c, with a harmonic mean of 7.63.", "The mean plasma frequency is 3.40 eV for the majority spin and 4.27 eV for the minority spin, which add in squares. In these sums the two spins have 0.45 and 0.64 states per eV and atom, with root-mean-square velocities of 4.16 and 4.36 × 10⁵ m/s. With one relaxation time, the current's spin polarisation is 22%, in favour of the minority spin."]}, "run_times": {"this_property": ["r²SCAN single point with band energies, 8 runs (9 atoms, 648 k-points, spin-polarised): from 15 s (bands at 134 k-points) to 32 s (bands at 320 k-points) on 16 vCPUs (AMD EPYC), summing to 2.9 min.", "BoltzTraP2, band interpolation and Boltzmann transport, 4 runs (9 atoms, 23 bands): from 9 s (134 irreducible k-points) to 14 s (835 irreducible k-points) on 4 vCPUs (AMD EPYC), summing to 47 s.", "Together these used 49 vCPU-minutes."]}}